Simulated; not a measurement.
{"material": "A free film of tetragonal (P4₂/nmc) ZrO2 with (001) faces, 6 layers of cations thick, at its crystal's own lattice, with 2 × (O added as a peroxide) on each face of the cell", "series": ["A free film of tetragonal (P4₂/nmc) ZrO2 with (001) faces, 6 layers of cations thick, at its crystal's own lattice, with both faces ended alike. What changes is the ending.", "A free film of a compound in the phase tetragonal (P4₂/nmc) with (001) faces, 6 layers of cations thick, at its crystal's own lattice, with 2 × (O added as a peroxide) on each face of the cell. What changes is the compound.", "A free film of ZrO2 with faces that come from the fluorite cube's {100}, 6 layers of cations thick, at its crystal's own lattice, with 2 × (O added as a peroxide) on each face of the cell. What changes is the phase and its face.", "A free film of tetragonal (P4₂/nmc) ZrO2 with (001) faces, 6 layers of cations thick, at its crystal's own lattice, with n × (O added as a peroxide) on each face of the cell. What changes is the number n."], "method": "Plane-wave PAW DFT in VASP 6.6.1, with static nuclei and a 600 eV cutoff, on a neutral periodic film of Zr12O28 with 14 Å of vacuum and a dipole correction. It was cut from the crystal's r²SCAN+rVV10 structure (indexed on a cell of 3.595, 3.595 and 5.204 Å at 90.0°, 90.0° and 90.0°), with a face of 5.084 × 5.084 Å at 90.0°. Energies are on a 2×2 k-mesh that is shifted off Γ. Levels are on a 2×2 one with Γ, which can miss a band's edge, and so are HSE06's energies, as differences from r²SCAN+rVV10's. One-shot HSE06 is HSE06's energy and levels on r²SCAN+rVV10's orbitals, without self-consistency. There is no vibrational energy, substrate or electrode. The learned potential PET-MAD, with an electrostatic term of ours, relaxed 469 arrangements of a face on 1 cut of the crystal, with the inside held, and then 43 whole films. It also relaxed 4 starts made from the forms that like films take at another thickness or strain, in a smaller cell or in a like compound. With steps from PET-MAD, r²SCAN+rVV10 relaxed 4 structures, and this is the lowest that keeps the phase. The others ended +0.02, +0.04 and +0.05 eV from it. No larger cell was searched, and no other phase unless this film or a like one fell into it. Every atom was free, with no symmetry. The other functionals' values are single points on that structure and on its crystal's. By our own marks, a film keeps its phase if at most a twentieth of its middle layers' bonds break, as few are new, and as vectors they lie within 0.3 Å of the crystal's on average, and keep 40% of the differences between their lengths. A bond that moves by over 1.2 Å counts as broken.", "known_errors": ["We have no measured energy for this sort of ending.", "The crystals' ionisation energies in HSE06, one-shot or self-consistent, against 9 from photoemission on oxides and GaN: 7% off on average (our mark is 10%), and 3 are too large in size; the changes between them are 71% off (mark 50%), and 24 of 27 go the right way. This missed our marks.", "A search with twice the effort, from another seed, found a lower form, by over 0.02 J/m², in 3 of 34 films with an ending or moved ions that keep their phase. The largest gain was 0.09 J/m², or 8% of their mean surface energy.", "The records give the forms so found, but a film with no such start may have missed as much.", "In PBEsol, Quantum ESPRESSO's energies for each area differ from VASP's by 1.1% on average, in 82 of our bare films.", "On average over the 319 of our bare ZrO2 films that had both, one-shot HSE06 differs from self-consistent HSE06 by 0.2% in the energy for each area, +0.05 eV (+0.6%) in the ionisation energy and +0.12 eV (+2.4%) in the gap."], "doubts": ["Some of these results are doubtful; see the notes after them."], "thickness_at_the_crystal's_density_nm": 1.56, "r²SCAN+rVV10_phase": "Of the 48 bonds that its middle has as cut, it has broken 0, and it has made 0 new. As vectors they lie 0.00 Å from the crystal's, and have 100% of the differences between their lengths. The coordination there is 6.7. So it keeps its phase.", "energies": {"about": "The film's energy over that of its crystal and the gases, for the area of its two faces, so it's their mean. The cell takes up 2 O2, as free molecules at 0 K.", "surface_energy_J_per_m2": {"r²SCAN+rVV10": 2.015, "r²SCAN": 1.919, "PBEsol": 1.626, "LDA": 1.453, "one-shot HSE06": 1.994, "HSE06": 1.979, "spread_as_percent_of_the_main_value": 28}, "the_compound's_usual_phase": "monoclinic (P2₁/c)", "the_film's_energy_over_that_phase's_crystal_and_the_gases_meV_per_cation": {"r²SCAN+rVV10": 602.6, "r²SCAN": 595.7, "PBEsol": 515.8, "LDA": 445.3, "one-shot HSE06": 632.7, "HSE06": 627.5}, "its_own_crystal's_part_of_that_meV_per_cation": {"r²SCAN+rVV10": 60.9, "r²SCAN": 79.8, "PBEsol": 78.7, "LDA": 54.7, "one-shot HSE06": 96.6, "HSE06": 95.3}, "coverage": "7.74 × (O added as a peroxide) per nm²", "energy_of_the_change_from_the_bare_film_eV": {"for": "each (O added as a peroxide)", "r²SCAN+rVV10": 0.295, "r²SCAN": 0.431, "PBEsol": 0.219, "LDA": -0.171, "one-shot HSE06": 0.585, "HSE06": 0.57, "methods_agree_on_the_sign": "no"}}, "r²SCAN+rVV10_stress": {"about": "The film's stress beyond its crystal's, as the mean of its two faces. It's positive where a face would shrink, and x is along the cell's first axis.", "surface_stress_N_per_m": {"xx": -0.33, "yy": -0.33, "xy": -8.88}}, "levels_eV": {"the_top's_vacuum_over_the_bottom's": {"r²SCAN+rVV10": 0.0, "r²SCAN": 0.0, "PBEsol": 0.0, "LDA": 0.0, "HSE06": 0.0}, "about_the_edges": "Against the vacuum beside each face. The film's own edges are its last filled and first empty levels, wherever in the film they lie. The crystal's edges are those of the bulk, placed by the mean potential at the middle layers' cations, so they leave out surface states and confinement.", "the_film's_own_edges": {"r²SCAN+rVV10": {"top": {"ionisation_energy": 6.66, "electron_affinity": 3.66}, "bottom": {"ionisation_energy": 6.66, "electron_affinity": 3.66}, "gap": 3.0}, "one-shot HSE06": {"top": {"ionisation_energy": 7.55, "electron_affinity": 3.15}, "bottom": {"ionisation_energy": 7.55, "electron_affinity": 3.16}, "gap": 4.4}, "HSE06": {"top": {"ionisation_energy": 7.55, "electron_affinity": 3.32}, "bottom": {"ionisation_energy": 7.55, "electron_affinity": 3.32}, "gap": 4.24}}, "the_crystal's_edges": {"r²SCAN+rVV10": {"top": {"ionisation_energy": 8.33, "electron_affinity": 3.76}, "bottom": {"ionisation_energy": 8.34, "electron_affinity": 3.76}, "gap": 4.58}, "one-shot HSE06": {"top": {"ionisation_energy": 9.06, "electron_affinity": 3.25}, "bottom": {"ionisation_energy": 9.06, "electron_affinity": 3.26}, "gap": 5.8}, "HSE06": {"top": {"ionisation_energy": 9.13, "electron_affinity": 3.42}, "bottom": {"ionisation_energy": 9.13, "electron_affinity": 3.42}, "gap": 5.71}}, "change_in_the_crystal's_ionisation_energy_from_the_bare_film_as_the_faces'_mean": {"r²SCAN+rVV10": 0.22, "one-shot HSE06": 0.22, "HSE06": 0.27, "methods_agree_on_the_sign": "yes"}, "a_triplet's_energy_over_this_state_in_r²SCAN+rVV10": "about 3.9. "}, "r²SCAN+rVV10_structure": {"about": "Coordinations are Hoppe's effective ones, with their weighted bond lengths. An anion's charge is Bader's, with its hydrogens'. A face's anions are those down to 1.2 Å under its outer layer of cations.", "space_group_within_0.05_A": "Pmmn", "its_cut_leaves_two_like_faces": true, "the_crystal": {"coordination": 6.7, "bond_A": 2.156, "bader_charge_e": 2.69, "anions": ["8 O on 4 cations at 2.23 Å, -1.34 e"]}, "layers_of_cations_from_the_top": {"coordination": [7.4, 6.7, 6.7, 6.7, 6.7, 7.4], "bond_A": [2.175, 2.156, 2.157, 2.157, 2.156, 2.175]}, "spacings_between_them_A": [2.558, 2.604, 2.602, 2.604, 2.558], "their_changes_from_the_crystal's_percent": [-1.7, 0.1, 0.0, 0.1, -1.7], "each_face's_anions_and_any_foreign_ones_inside": {"top": ["2 O on 4 cations at 2.22 Å", "4 O of a peroxide on 2 cations at 2.20 Å"], "bottom": ["2 O on 4 cations at 2.22 Å", "4 O of a peroxide on 2 cations at 2.20 Å"]}, "cell_A": [[5.084, 0.0, 0.0], [0.0, 5.084, 0.0], [0.0, 0.0, 29.0]], "fractional_positions": {"O": "0.1464 0.6477 0.7588; 0.6464 0.1477 0.7588; 0.8502 0.3516 0.7588; 0.3503 0.8516 0.7588; 0.2482 0.2495 0.6881; 0.7482 0.7495 0.6881; 0.2482 0.7495 0.6703; 0.7482 0.2495 0.6703; 0.2486 0.2497 0.5988; 0.7486 0.7497 0.5988; 0.2486 0.7497 0.5807; 0.7486 0.2497 0.5807; 0.2483 0.2493 0.5091; 0.7483 0.7493 0.5091; 0.2483 0.7493 0.4910; 0.7483 0.2493 0.4910; 0.7488 0.7496 0.4193; 0.2488 0.2496 0.4193; 0.7488 0.2496 0.4012; 0.2489 0.7496 0.4012; 0.7487 0.7494 0.3297; 0.2487 0.2494 0.3297; 0.7486 0.2494 0.3120; 0.2486 0.7494 0.3120; 0.6465 0.6473 0.2413; 0.1465 0.1473 0.2413; 0.3505 0.3512 0.2412; 0.8505 0.8512 0.2412", "Zr": "0.9982 0.9995 0.7229; 0.4982 0.4995 0.7229; 0.4982 0.9993 0.6347; 0.9982 0.4993 0.6347; 0.9982 0.9993 0.5449; 0.4982 0.4993 0.5449; 0.4984 0.9991 0.4552; 0.9984 0.4991 0.4552; 0.9986 0.9994 0.3654; 0.4986 0.4994 0.3654; 0.9987 0.4994 0.2772; 0.4987 0.9994 0.2772"}}, "notes_on_the_results": {"doubts": ["The bare film that its change counts from is only metastable, 0.03 J/m² over one that has left the phase, in r²SCAN+rVV10."]}, "run_times": ["a crystal's r²SCAN+rVV10 relaxation in VASP, with steps from PET-MAD, 2 runs (12 atoms): 274 to 305 s each on 16 vCPUs (AMD EPYC).", "a search of the faces with the learned potential PET-MAD, 5 runs (36 to 40 atoms): 118 to 293 s each on 16 vCPUs (AMD EPYC, Intel Xeon).", "a film's r²SCAN+rVV10 relaxation in VASP, with steps from PET-MAD, 6 runs (36 to 40 atoms): 516 to 944 s each on 16 vCPUs (AMD EPYC, Intel Xeon).", "relaxations with the learned potential PET-MAD, 4 runs (36 to 40 atoms): 29 to 49 s each on 8 vCPUs (AMD EPYC, Intel Xeon).", "a film's single points in VASP, in r²SCAN+rVV10, r²SCAN, PBEsol and the LDA, with Bader's charges by critic2, 2 runs (36 to 40 atoms): 641 to 744 s each on 16 vCPUs (AMD EPYC, Intel Xeon).", "a film's r²SCAN+rVV10 single point in VASP, as a triplet (40 atoms): 1,836 s on 16 vCPUs (AMD EPYC).", "a film's one-shot HSE06 single point in VASP, after one in r²SCAN+rVV10, 2 runs (36 to 40 atoms): 483 to 607 s each on 16 vCPUs (Intel Xeon).", "a film's HSE06 single point in VASP, after one in r²SCAN+rVV10, 2 runs (36 to 40 atoms): 2,101 to 2,255 s each on 32 vCPUs (AMD EPYC, Intel Xeon).", "a crystal's single points in VASP, in r²SCAN+rVV10, r²SCAN, PBEsol and the LDA, with Bader's charges by critic2 (12 atoms): 151 s on 8 vCPUs (AMD EPYC).", "a crystal's one-shot HSE06 single point in VASP, after one in r²SCAN+rVV10, 3 runs (12 atoms): 97 to 197 s each on 8 vCPUs (AMD EPYC).", "a crystal's HSE06 single point in VASP, after one in r²SCAN+rVV10 (12 atoms): 714 s on 16 vCPUs (AMD EPYC).", "a crystal's single points in VASP, in r²SCAN+rVV10, r²SCAN, PBEsol and the LDA, with Bader's charges by critic2, 2 runs (12 atoms): 155 to 179 s each on 16 vCPUs (AMD EPYC).", "a crystal's HSE06 single point in VASP, after one in r²SCAN+rVV10, 2 runs (12 atoms): 952 to 1,148 s each on 32 vCPUs (AMD EPYC).", "a molecule's r²SCAN+rVV10 relaxation in VASP, with steps from PET-MAD, and its single points in the other functionals (2 atoms): 832 s on 16 vCPUs (AMD EPYC)."]}